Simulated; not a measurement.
{"series": "Exchange of OMe in Ti(C5Me5)(OMe)3 with a co-reactant, in the gas", "what_changes": "the co-reactant", "about": "These values are gathered from the members' own records, and the series may have further members that aren't given here. A pair of members is compared in the methods that have both. The methods disagree on it if two put it in opposite orders, each by more than any stated margin, and it's otherwise too close to tell if one is within that margin. Signs are counted likewise. A percentage is null where the mean size is within the margin. Agreement between methods doesn't show that they're right.", "quantities": [{"quantity": "the reaction's enthalpy at 298 K, in kJ/mol", "methods_and_checks": ["Single points, in Gaussian bases, on PBE0-D3(BJ) structures, with shared vibrational and spin–orbit terms. CCSD(T) is in a triple-zeta basis, with MP2's correction to quadruple zeta. A member may never have been made. The check that follows covers only the members that are marked as within it. On 30 measured exchange enthalpies (nearly all the mean, per ligand, of replacing all of a centre's halides, methyls or hydrides with HF or water), ωB97M-V is off by a mean of 5 kJ/mol (11%), and passes the marks that were set beforehand."], "members": [{"member": "H2, which leaves H on the centre and gives H–OMe", "ωB97M-V": 112.5, "PBE0-D3(BJ)": 112.2, "r²SCAN-D4": 133.4, "ωB97M(2)": 119.8, "CCSD(T)": 119.7}, {"member": "SiH4, which leaves H on the centre and gives SiH3–OMe", "ωB97M-V": 39.1, "PBE0-D3(BJ)": 46.7, "r²SCAN-D4": 57.3, "ωB97M(2)": 46.4, "CCSD(T)": 44.1}, {"member": "HF, which leaves F on the centre and gives H–OMe", "ωB97M-V": -49.3, "PBE0-D3(BJ)": -46.3, "r²SCAN-D4": -49.7, "ωB97M(2)": -45.2, "CCSD(T)": -38.9}, {"member": "NH3, which leaves NH2 on the centre and gives H–OMe", "ωB97M-V": 61.3, "PBE0-D3(BJ)": 61.7, "r²SCAN-D4": 68.6, "ωB97M(2)": 63.8, "CCSD(T)": 61.9}, {"member": "H2O, which leaves OH on the centre and gives H–OMe", "ωB97M-V": 8.9, "PBE0-D3(BJ)": 10.4, "r²SCAN-D4": 10.7, "ωB97M(2)": 11.4, "CCSD(T)": 13.2}], "agreement": {"margin": 4.0, "all methods": {"on_each_member's_sign": {"agree": 5, "disagree": 0}, "on_each_pair's_order": {"agree": 10, "disagree": 0}}, "PBE0-D3(BJ) against ωB97M-V": {"on_each_member's_sign": {"agree": 5, "disagree": 0}, "on_each_pair's_order": {"agree": 10, "disagree": 0}, "mean_difference": 2.44, "mean_absolute_difference_as_percent_of_the_mean_size": 4.7, "mean_absolute_difference_in_changes_between_members_as_percent_of_their_mean_size": 4.9}, "r²SCAN-D4 against ωB97M-V": {"on_each_member's_sign": {"agree": 5, "disagree": 0}, "on_each_pair's_order": {"agree": 10, "disagree": 0}, "mean_difference": 9.56, "mean_absolute_difference_as_percent_of_the_mean_size": 17.9, "mean_absolute_difference_in_changes_between_members_as_percent_of_their_mean_size": 15.7}, "ωB97M(2) against ωB97M-V": {"on_each_member's_sign": {"agree": 5, "disagree": 0}, "on_each_pair's_order": {"agree": 10, "disagree": 0}, "mean_difference": 4.74, "mean_absolute_difference_as_percent_of_the_mean_size": 8.7, "mean_absolute_difference_in_changes_between_members_as_percent_of_their_mean_size": 3.8}, "CCSD(T) against ωB97M-V": {"on_each_member's_sign": {"agree": 5, "disagree": 0}, "on_each_pair's_order": {"agree": 10, "disagree": 0}, "mean_difference": 5.5, "mean_absolute_difference_as_percent_of_the_mean_size": 10.1, "mean_absolute_difference_in_changes_between_members_as_percent_of_their_mean_size": 6.0}}}, {"quantity": "the saddle point's enthalpy over the separate reactants at 298 K, in kJ/mol", "methods_and_checks": ["Single points, in Gaussian bases, on PBE0-D3(BJ) structures, with shared vibrational and spin–orbit terms. CCSD(T) is in a triple-zeta basis, with MP2's correction to quadruple zeta. A member may never have been made. The check that follows covers only the members that are marked as within it. A check on 9 measured activation energies (of β-hydride elimination from alkyls of B, Al and Ga, and of the decay of SiH4, Si2H6 and GeH4) missed its marks, as only 5 gave a saddle in PBE0. With ωB97M-V added for such saddles, 9 of the same cases give one, and ωB97M-V is off by a mean of 10 kJ/mol (6.3%), and most on Si2H6, whose saddle lies under its products. Its changes between like molecules are 83% off, and too few are clear for a verdict. Any complex of the two reactants isn't calculated here. Where a Lewis acid meets a base such as NH3 or H2O, the barrier from their complex can be higher by 100 kJ/mol or more."], "members": [{"member": "H2, which leaves H on the centre and gives H–OMe", "ωB97M-V": 130.2, "PBE0-D3(BJ)": 120.1, "r²SCAN-D4": 121.3, "ωB97M(2)": 128.9, "CCSD(T)": 130.8}, {"member": "HF, which leaves F on the centre and gives H–OMe", "note": "The saddle lies below the separate reactants, which first bind to each other.", "ωB97M-V": -28.1, "PBE0-D3(BJ)": -26.0, "r²SCAN-D4": -38.8, "ωB97M(2)": -26.6}, {"member": "NH3, which leaves NH2 on the centre and gives H–OMe", "note": "In enthalpy the saddle lies below the separate products, so parting those takes more than this barrier.", "ωB97M-V": 55.8, "PBE0-D3(BJ)": 53.7, "r²SCAN-D4": 48.7, "ωB97M(2)": 55.9}, {"member": "H2O, which leaves OH on the centre and gives H–OMe", "ωB97M-V": 15.4, "PBE0-D3(BJ)": 16.4, "r²SCAN-D4": 5.6, "ωB97M(2)": 15.4}], "agreement": {"margin": 4.0, "all methods": {"on_each_member's_sign": {"agree": 4, "disagree": 0}, "on_each_pair's_order": {"agree": 6, "disagree": 0}}, "PBE0-D3(BJ) against ωB97M-V": {"on_each_member's_sign": {"agree": 4, "disagree": 0}, "on_each_pair's_order": {"agree": 6, "disagree": 0}, "mean_difference": -2.27, "mean_absolute_difference_as_percent_of_the_mean_size": 6.7, "mean_absolute_difference_in_changes_between_members_as_percent_of_their_mean_size": 7.7}, "r²SCAN-D4 against ωB97M-V": {"on_each_member's_sign": {"agree": 4, "disagree": 0}, "on_each_pair's_order": {"agree": 6, "disagree": 0}, "mean_difference": -9.12, "mean_absolute_difference_as_percent_of_the_mean_size": 15.9, "mean_absolute_difference_in_changes_between_members_as_percent_of_their_mean_size": 2.3}, "ωB97M(2) against ωB97M-V": {"on_each_member's_sign": {"agree": 4, "disagree": 0}, "on_each_pair's_order": {"agree": 6, "disagree": 0}, "mean_difference": 0.075, "mean_absolute_difference_as_percent_of_the_mean_size": 1.3, "mean_absolute_difference_in_changes_between_members_as_percent_of_their_mean_size": 1.6}}}]}